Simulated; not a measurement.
{"formula": "CaScO(AsO4)", "space_group": "C2/c", "property": "Seebeck coefficient against doping and temperature", "of": {"carriers": "holes"}, "method": {"name": "Boltzmann equation at a constant relaxation time, on r²SCAN's bands with spin–orbit coupling", "program": "The DFT code and BoltzTraP2 26.3.1", "known_error": "In our only tests with gaps over 1 eV in r²SCAN, on three oxides and TiCoSb, whose gaps reach 2.2 eV, it fell short of all 14 measured coefficients, typically by a third."}, "notes": ["BoltzTraP2 interpolated the bands from 486 k-points that symmetry leaves distinct, and misses further points near the edges by about 1 meV.", "Each mass is that of one parabolic band with as many holes and the same conductivity or Seebeck coefficient.", "While one sign of carrier conducts, the coefficient depends on how the relaxation time changes with energy, and not on its length. The second set of values has scattering in proportion to the density of states, which in doped crystals missed measurements by more, nearly always falling short, and sometimes had the wrong sign.", "Doping only moves the Fermi level in the static crystal's bands, which is crude at 10²¹ per cm³. Phonon drag and polarons are left out, and whether the crystal can be so doped or so heated isn't calculated.", "The remaining notes are on the crystal's structure and ground state.", "The gap in r²SCAN is typically 20 to 30% too narrow, by our tests."], "caution": "Some of these results are doubtful; see the notes after them.", "structure": {"cell": {"a": 6.837, "b": 9.097, "c": 7.242, "beta": 112.54}, "sites": [["Ca", "4e", 0, 0.3233, 0.25], ["Sc", "4a", 0, 0, 0], ["As", "4e", 0, 0.6745, 0.25], ["O", "4e", 0, 0.0846, 0.25], ["O", "8f", 0.1122, 0.2187, 0.6254], ["O", "8f", 0.1711, 0.4393, 0.9204]], "relaxed_in": "r²SCAN", "starting_structure": "a calculated one from the Alexandria database"}, "values": {"net_doping_per_cm3": [1e+18, 1e+19, 1e+20, 1e+21], "seebeck_coefficient_microvolt_per_K": {"300 K": [716, 517, 320, 120], "600 K": [765, 566, 368, 168], "900 K": [795, 596, 398, 199]}, "seebeck_coefficient_with_scattering_by_density_of_states_microvolt_per_K": {"300 K": [678, 480, 290, 119], "600 K": [742, 543, 345, 143], "900 K": [768, 570, 371, 169]}, "seebeck_coefficient_by_axis_microvolt_per_K": {"best conducting": {"300 K": [718, 519, 321, 120], "600 K": [764, 566, 367, 167], "900 K": [793, 595, 396, 197]}, "second": {"300 K": [629, 431, 234, 56], "600 K": [757, 559, 364, 270], "900 K": [884, 686, 487, 287]}, "third": {"300 K": [670, 472, 283, 191], "600 K": [850, 652, 456, 204], "900 K": [835, 636, 440, 255]}}, "conductivity_over_relaxation_time_1e18_per_ohm_m_s": {"300 K": [0.019, 0.19, 1.9, 18], "600 K": [0.016, 0.16, 1.6, 15], "900 K": [0.013, 0.13, 1.3, 12]}, "conductivity_over_relaxation_time_by_axis_1e18_per_ohm_m_s": {"best conducting": {"300 K": [0.057, 0.57, 5.6, 54], "600 K": [0.047, 0.47, 4.7, 44], "900 K": [0.038, 0.38, 3.8, 35]}, "second": {"300 K": [0.001, 0.0099, 0.09, 0.42], "600 K": [0.00054, 0.0054, 0.052, 0.45], "900 K": [0.0005, 0.005, 0.05, 0.53]}, "third": {"300 K": [0.00038, 0.0038, 0.035, 0.23], "600 K": [0.00041, 0.0041, 0.041, 0.43], "900 K": [0.00047, 0.0047, 0.047, 0.45]}}, "fermi_level_below_the_valence_band_top_eV": {"300 K": [-0.15, -0.09, -0.03, 0.05], "600 K": [-0.35, -0.23, -0.11, 0.02], "900 K": [-0.58, -0.4, -0.22, -0.02]}, "conductivity_mass_in_electron_masses": {"300 K": [1.5, 1.5, 1.5, 1.6], "600 K": [1.8, 1.8, 1.8, 1.9], "900 K": [2.2, 2.2, 2.2, 2.4]}, "seebeck_mass_in_electron_masses": {"300 K": [5.6, 5.6, 5.5, 4.5], "600 K": [4.1, 4.1, 4.0, 3.6], "900 K": [3.4, 3.4, 3.4, 3.2]}, "highest_power_factor_over_relaxation_time_1e10_W_per_m_K2_s": {"300 K": 31, "600 K": 42, "900 K": 47}, "doping_at_that_power_factor_per_cm3": {"300 K": 5e+20, "600 K": 8e+20, "900 K": 1e+21}, "seebeck_coefficient_at_that_power_factor_microvolt_per_K": {"300 K": 181, "600 K": 188, "900 K": 199}, "gap_of_these_bands_eV": 3.68}, "ground_state": {"method": "r²SCAN", "program": "dft", "energy_above_hull_meV_per_atom": 24, "magnetic_order": "none"}, "notes_on_the_results": {"notes": ["The bands have a gap of 3.68 eV, against a gap of 3.68 eV without spin–orbit coupling.", "Within 0.3 eV of their top, the valence bands have maxima at Γ (one valley) and at the zone-boundary point k = (0, 1, 0) (one valley, 0.12 eV lower). Here k is in the reciprocal axes of the conventional cell. Valleys with a barrier of under 15 meV between them count as one.", "The values without an axis are for grains of all orientations side by side. In so low a symmetry the axes are the conductivity's principal ones, which are found anew at each doping and temperature. It can conduct under 5% as well along the second and along the third as it does at best, so the coefficient there is of little use.", "The highest power factor is sought among the dopings of 10¹⁷ to 10²¹ per cm³ that give the coefficient the carriers' own sign, and leave the Fermi level within 0.5 eV of the gap. At 900 K it is still rising at one of those limits."]}, "run_times": {"this_property": ["r²SCAN+SOC single point with band energies, 3 runs (16 atoms, 48 k-points): from 18 s (bands at 63 k-points) to 2.0 min (bands at 269 k-points) on 16 vCPUs, summing to 3.0 min.", "BoltzTraP2, band interpolation and Boltzmann transport (16 atoms, 7 bands, 486 irreducible k-points): 6 s on 4 vCPUs (AMD EPYC).", "BoltzTraP2, band interpolation and search for valleys (16 atoms, 7 bands, 486 irreducible k-points): 4 s on 4 vCPUs (AMD EPYC).", "Together these used 48 vCPU-minutes."]}}